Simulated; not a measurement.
{"formula": "VCu5Al2", "space_group": "P4/mmm", "property": "orbital make-up of the electronic states", "method": {"name": "r²SCAN, with Löwdin's projections of the states", "program": "our DFT code", "known_error": "In our tests on 61 crystals, our DFT code and VASP agreed within 0.05 eV on a centre and 1 point on a share nine times in ten, but another choice of orbitals often changes a share by 10 to 60% of itself, and typically moves a centre by 0.1 eV, or by 0.3 for an early metal's d and 0.7 for a metal's p."}, "notes": ["Our DFT code projects the states on free atoms' orbitals, made orthogonal by Löwdin's method, and our own script averages over energy, so counts and shares are approximate.", "A shell's centre is the mean energy of the middle 80% of its filled states, over all its element's atoms, and its marks are the means around their 10% and 90% points. Its count includes its share of the bonds, so a formally empty shell has one too.", "Energies are from the Fermi level, and states are counted down to −12 eV, or −17 for V 3d and Al 3p. A shell may have gaps between its marks, so its centre is a mean and needn't be a level. Weight in a distant band can pull a mark far out, and the centre too.", "Densities of states are of both spins, and are converged to about 5%, except beside narrow peaks and in dips. Those at the Fermi level are averaged over about 0.1 eV, so beside a steep edge they take in its tail.", "The rest of the states lies in shells that aren't named, such as most elements' outer s, or in no orbital, as between the atoms. Most metals' empty p shells aren't projected on, so their neighbours' counts and shares take in part of that weight.", "The remaining notes are on the crystal's structure and ground state.", "r²SCAN can give a metal moments that are too large, or that the real one lacks, and can choose the wrong order."], "structure": {"cell": {"a": 4.12, "c": 5.946}, "sites": [["V", "1a", 0, 0, 0], ["Cu", "1d", 0.5, 0.5, 0.5], ["Cu", "4i", 0, 0.5, 0.257], ["Al", "1b", 0, 0, 0.5], ["Al", "1c", 0.5, 0.5, 0]], "relaxed_in": "r²SCAN", "starting_structure": "a calculated one from the Open Quantum Materials Database"}, "values": {"filled_shells": {"V 3d": {"electrons_per_atom": 4.0, "centre_eV": -1.79, "lower_mark_eV": -4.8, "upper_mark_eV": -0.4}, "Cu 3d": {"electrons_per_atom": 9.7, "centre_eV": -3.59, "lower_mark_eV": -4.8, "upper_mark_eV": -2.3}, "Al 3p": {"electrons_per_atom": 2.9, "centre_eV": -3.75, "lower_mark_eV": -7.0, "upper_mark_eV": -0.8}}, "states_at_the_fermi_level_per_eV_per_atom": 0.2, "mean_states_per_eV_per_atom_in_ranges_from_the_fermi_level": {"−1.5 to 0 eV": 0.53, "−0.3 to 0 eV": 0.26, "0 to 0.3 eV": 0.22, "0 to 1.5 eV": 0.4}, "shares_at_the_fermi_level_percent": {"V 3d": 41, "Al 3p": 23, "Cu 3d": 16, "the rest": 21}, "states_at_the_fermi_level_per_eV_per_atom_of_its_element": {"V 3d": 0.66, "Cu 3d": 0.052, "Al 3p": 0.18}}, "ground_state": {"method": "r²SCAN", "program": "our DFT code", "energy_above_hull_meV_per_atom": 65, "magnetic_order": "antiferromagnetic"}, "notes_on_the_results": {"notes": ["Within 1.5 eV of the Fermi level the density of states, per eV and atom and averaged over about 0.1 eV, is highest (0.75) at −0.70 eV. Within 1.5 eV of the Fermi level it is lowest (0.19) at +1.45 eV."]}, "run_times": {"this_property": ["Our DFT code, r²SCAN single point with density of states (16 atoms, 7×7×7 k-mesh, 13×13×13 k-mesh for the density of states, spin-polarised): 1.8 min on 16 vCPUs (Intel Xeon)."]}}